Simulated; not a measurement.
{"formula": "Y2TiFeSi2", "space_group": "P-4m2", "property": "magnetic moments under pressure", "method": {"name": "r²SCAN, from cells of slightly less and more volume with the shape and atoms relaxed, at 0 K", "program": "dft", "known_error": "In our tests of r²SCAN on three strongly magnetic metals, the net moment's fall with pressure was within 12% of the measured one in two of them, but three times too small in YFe₂, and in 29 crystals whose d ln m/d ln V was 1 or more, another meta-GGA found no magnetic order in half, and typically differed by a factor of two in the rest."}, "notes": ["The remaining notes are on the crystal's structure and ground state.", "r²SCAN puts the magnetic metals Cr, Fe and Co too low in energy beside many of their compounds, so one that has been made can seem unstable, most of all where that element is among its competing phases.", "r²SCAN can give a metal moments that are too large, or that the real one lacks, and can choose the wrong order."], "caution": "The crystal's structure or ground state is in some doubt; see the notes after the results.", "structure": {"cell": {"a": 3.955, "c": 7.446}, "sites": [["Y", "2g", 0, 0.5, 0.3453], ["Ti", "1a", 0, 0, 0], ["Fe", "1b", 0.5, 0.5, 0], ["Si", "2g", 0, 0.5, 0.7766]], "relaxed_in": "r²SCAN", "starting_structure": "a calculated one from the Open Quantum Materials Database"}, "values": {"log_moment_slope_with_log_volume": 0.9, "hydrostatic_bulk_modulus_GPa": 91.9}, "ground_state": {"method": "r²SCAN", "program": "dft", "energy_above_hull_meV_per_atom": 55, "magnetic_order": "ferrimagnetic", "kind_of_order_is_decided_in_this_method": false}, "notes_on_the_results": {"notes": ["With 2% less and more volume (steps of 0.02 in ln V), and the shape and atoms relaxed, in the same magnetic order, the pressure changes by +1.92 and −1.76 GPa, which is a bulk modulus of 91.9 GPa. Each 1% of volume changes a by 0.32% and c by 0.35%.", "The integral of the spin density's size, which is 0.78 μB per atom, changes by −1.83% when squeezed and by +1.76% when stretched, so d ln m/d ln V is 0.90. The net moment changes by −0.007 and +0.003 μB per formula unit.", "The remaining notes are on the crystal's structure and ground state.", "The magnetic order is undecided, since the lowest states are too close to rank with confidence.", "A distortion to a lower symmetry shifts atoms by up to 0.02 Å, which is averaged out in the structure that is given."]}, "run_times": {"this_property": ["r²SCAN relaxation in a fixed cell, 5 runs (24 atoms, 196 k-points, spin-polarised): from 1.7 min (2 steps) to 4.6 min (4 steps) on 16 vCPUs (Intel Xeon), summing to 15 min."]}}